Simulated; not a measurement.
{"formula": "KMnF3", "space_group": "Pm-3m", "property": "the elastic constants, and the bulk, shear and Young's moduli", "method": {"name": "small strains, starting from the crystal as relaxed in optB86b-vdW", "program": "VASP 6.6.1", "run_in": "optB86b-vdW", "as_run": ["VASP strained the relaxed crystal, in optB86b-vdW."], "in_general": "The cell is strained slightly along each independent direction, its atoms are relaxed, and the elastic constants are read from the stresses, in the ground state's own method and magnetic order. The moduli are Hill's means for a dense polycrystal at 0 K. They say how a perfect crystal gives at first, and nothing of when it yields or breaks. Our DFT code, VASP or ABINIT gives the forces and stresses, and our own scripts fit the constants to them. Outside our DFT code they also relax the atoms, and they correct VASP's stress for its cutoff."}, "notes": ["VASP strained the relaxed crystal, in optB86b-vdW."], "structure": {"cell": {"a": 4.201}, "sites": [["K", "1a", 0, 0, 0], ["Mn", "1b", 0.5, 0.5, 0.5], ["F", "3c", 0, 0.5, 0.5]], "relaxed_in": "optB86b-vdW", "starting_structure": "a measured one from the Crystallography Open Database"}, "values": {"bulk_modulus_in_GPa": 65, "shear_modulus_in_GPa": 29, "Young's_modulus_in_GPa": 76}, "notes_on_the_results": {"notes": ["Elastic constants in GPa (atoms relaxed under strains of about 1%): C₁₁ = 114, C₁₂ = 40.4, C₄₄ = 24.5.", "A polycrystal, by Hill's mean: bulk modulus 65.0 GPa, shear modulus 28.9 GPa, Young's modulus 75.5 GPa, Poisson's ratio 0.31."]}, "run_times": {"this_calculation": ["The learned potential PET-OMat, finite-difference Hessian to precondition DFT's relaxation, 3 runs (10 atoms): 1 s each on 4 vCPUs (AMD EPYC), summing to 3 s.", "VASP, optB86b-vdW relaxation in a fixed cell for the elastic constants, 3 runs (10 atoms, 5×5×5 k-mesh, spin-polarised, 1 step): 74 s to 3.5 min each on 16 vCPUs, summing to 6.2 min.", "Together these used 99 vCPU-minutes."]}}